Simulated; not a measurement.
{"series": "ZrO2 with n Y on cation sites and n H on anion sites, in a cell of 32 formula units, stress-free", "what_changes": "the number n", "about": "These values are gathered from the members' own records, and the series may have further members that aren't given here. A pair of members is compared in the methods that have both. The methods disagree on it if two put it in opposite orders, each by more than any stated margin, and it's otherwise too close to tell if one is within that margin. Signs are counted likewise. A percentage is null where the mean size is within the margin. Agreement between methods doesn't show that they're right.", "quantities": [{"quantity": "the monoclinic (P2₁/c) phase's energy over the polar phase's, in meV per formula unit", "methods_and_checks": ["DFT, from structures that the learned potential PET-MAD proposed. Each semilocal functional has its own relaxations, and any other method is a single point on those of r²SCAN+rVV10. The nearest checks against measurements follow, for r²SCAN+rVV10. The tetragonal phase's energy over the monoclinic's at 0 K, against the heats of that change in hot HfO2 and ZrO2: 28% too high on 2 values (mark 30%); the change is 98% off. This missed our marks. Whether the dopants with which one lab found a high remanent polarisation (Y, La, Sr, Ba, Nd, Sm and Er) favour polar over monoclinic HfO2, at 6.25%, more than those with a low one (Al, Ga, In, Mg, Co and Ni): 42 of 42 pairs go the right way. This met our marks. The order within either group wasn't tested. Which way HfO2's phases move with more Y, Sr, Ba, Mg or Ce, against experiment: 5 of 6 go the right way. This met our marks. The wrong one is Mg's."], "members": [{"member": "n = 0 (Zr32O64)", "r²SCAN+rVV10": -34.2, "r²SCAN": -50.4, "PBEsol": -52.7, "LDA": -39.5, "HSE06": -62.7, "RPA@r²SCAN": -39.3}, {"member": "n = 1 (Zr31YO63H)", "r²SCAN+rVV10": -31.0, "r²SCAN": -47.3, "PBEsol": -49.4, "LDA": -36.3, "HSE06": -60.1}, {"member": "n = 2 (Zr30Y2O62H2)", "r²SCAN+rVV10": -27.3, "r²SCAN": -43.7, "PBEsol": -45.6, "LDA": -32.5, "HSE06": -57.3}], "agreement": {"margin": 2.0, "all methods": {"on_each_member's_sign": {"agree": 3, "disagree": 0}, "on_each_pair's_order": {"agree": 3, "disagree": 0}}, "r²SCAN against r²SCAN+rVV10": {"on_each_member's_sign": {"agree": 3, "disagree": 0}, "on_each_pair's_order": {"agree": 3, "disagree": 0}, "mean_difference": -16.3, "mean_absolute_difference_as_percent_of_the_mean_size": 52.9, "mean_absolute_difference_in_changes_between_members_as_percent_of_their_mean_size": 2.9}, "PBEsol against r²SCAN+rVV10": {"on_each_member's_sign": {"agree": 3, "disagree": 0}, "on_each_pair's_order": {"agree": 3, "disagree": 0}, "mean_difference": -18.4, "mean_absolute_difference_as_percent_of_the_mean_size": 59.7, "mean_absolute_difference_in_changes_between_members_as_percent_of_their_mean_size": 2.9}, "LDA against r²SCAN+rVV10": {"on_each_member's_sign": {"agree": 3, "disagree": 0}, "on_each_pair's_order": {"agree": 3, "disagree": 0}, "mean_difference": -5.27, "mean_absolute_difference_as_percent_of_the_mean_size": 17.1, "mean_absolute_difference_in_changes_between_members_as_percent_of_their_mean_size": 1.4}, "HSE06 against r²SCAN+rVV10": {"on_each_member's_sign": {"agree": 3, "disagree": 0}, "on_each_pair's_order": {"agree": 3, "disagree": 0}, "mean_difference": -29.2, "mean_absolute_difference_as_percent_of_the_mean_size": 94.7, "mean_absolute_difference_in_changes_between_members_as_percent_of_their_mean_size": 21.7}}}, {"quantity": "the tetragonal (P4₂/nmc) phase's energy over the polar phase's, in meV per formula unit", "methods_and_checks": ["DFT, from structures that the learned potential PET-MAD proposed. Each semilocal functional has its own relaxations, and any other method is a single point on those of r²SCAN+rVV10. The nearest checks against measurements follow, for r²SCAN+rVV10. The tetragonal phase's energy over the monoclinic's at 0 K, against the heats of that change in hot HfO2 and ZrO2: 28% too high on 2 values (mark 30%); the change is 98% off. This missed our marks. Whether the dopants with which one lab found a high remanent polarisation (Y, La, Sr, Ba, Nd, Sm and Er) favour polar over monoclinic HfO2, at 6.25%, more than those with a low one (Al, Ga, In, Mg, Co and Ni): 42 of 42 pairs go the right way. This met our marks. The order within either group wasn't tested. Which way HfO2's phases move with more Y, Sr, Ba, Mg or Ce, against experiment: 5 of 6 go the right way. This met our marks. The wrong one is Mg's."], "members": [{"member": "n = 0 (Zr32O64)", "r²SCAN+rVV10": 26.8, "r²SCAN": 30.4, "PBEsol": 26.0, "LDA": 10.1, "HSE06": 31.7, "RPA@r²SCAN": 24.3}, {"member": "n = 1 (Zr31YO63H)", "r²SCAN+rVV10": 24.5, "r²SCAN": 28.5, "PBEsol": 23.4, "LDA": 7.0, "HSE06": 29.8}, {"member": "n = 2 (Zr30Y2O62H2)", "r²SCAN+rVV10": 18.3, "r²SCAN": 23.0, "PBEsol": 16.8, "LDA": -0.6, "HSE06": 23.9}], "agreement": {"margin": 2.0, "all methods": {"on_each_member's_sign": {"agree": 2, "disagree": 0, "too_close_to_tell": 1}, "on_each_pair's_order": {"agree": 2, "disagree": 0, "too_close_to_tell": 1}}, "r²SCAN against r²SCAN+rVV10": {"on_each_member's_sign": {"agree": 3, "disagree": 0}, "on_each_pair's_order": {"agree": 2, "disagree": 0, "too_close_to_tell": 1}, "mean_difference": 4.1, "mean_absolute_difference_as_percent_of_the_mean_size": 17.7, "mean_absolute_difference_in_changes_between_members_as_percent_of_their_mean_size": 12.9}, "PBEsol against r²SCAN+rVV10": {"on_each_member's_sign": {"agree": 3, "disagree": 0}, "on_each_pair's_order": {"agree": 3, "disagree": 0}, "mean_difference": -1.13, "mean_absolute_difference_as_percent_of_the_mean_size": 4.9, "mean_absolute_difference_in_changes_between_members_as_percent_of_their_mean_size": 8.2}, "LDA against r²SCAN+rVV10": {"on_each_member's_sign": {"agree": 2, "disagree": 0, "too_close_to_tell": 1}, "on_each_pair's_order": {"agree": 3, "disagree": 0}, "mean_difference": -17.7, "mean_absolute_difference_as_percent_of_the_mean_size": 76.3, "mean_absolute_difference_in_changes_between_members_as_percent_of_their_mean_size": 25.9}, "HSE06 against r²SCAN+rVV10": {"on_each_member's_sign": {"agree": 3, "disagree": 0}, "on_each_pair's_order": {"agree": 2, "disagree": 0, "too_close_to_tell": 1}, "mean_difference": 5.27, "mean_absolute_difference_as_percent_of_the_mean_size": 22.7, "mean_absolute_difference_in_changes_between_members_as_percent_of_their_mean_size": 8.2}}}, {"quantity": "the polar phase's gap, in eV", "methods_and_checks": ["DFT, from structures that the learned potential PET-MAD proposed. Each semilocal functional has its own relaxations, and any other method is a single point on those of r²SCAN+rVV10. The gap counts a defect's level. The nearest checks against measurements follow. The HSE06 gap, against a film of Hf0.5Zr0.5O2: 6% too high on 1 value (mark 10%). This met our marks."], "members": [{"member": "n = 0 (Zr32O64)", "r²SCAN+rVV10": 4.4, "r²SCAN": 4.4, "PBEsol": 3.87, "LDA": 3.9, "HSE06": 5.52, "G₀W₀@r²SCAN": 5.76}, {"member": "n = 1 (Zr31YO63H)", "r²SCAN+rVV10": 4.37, "r²SCAN": 4.38, "PBEsol": 3.85, "LDA": 3.86, "HSE06": 5.48}, {"member": "n = 2 (Zr30Y2O62H2)", "r²SCAN+rVV10": 4.35, "r²SCAN": 4.36, "PBEsol": 3.83, "LDA": 3.84, "HSE06": 5.45}], "agreement": {"margin": 0.03, "all methods": {"on_each_member's_sign": {"agree": 3, "disagree": 0}, "on_each_pair's_order": {"agree": 1, "disagree": 0, "too_close_to_tell": 2}}, "r²SCAN against r²SCAN+rVV10": {"on_each_member's_sign": {"agree": 3, "disagree": 0}, "on_each_pair's_order": {"agree": 1, "disagree": 0, "too_close_to_tell": 2}, "mean_difference": 0.00667, "mean_absolute_difference_as_percent_of_the_mean_size": 0.2, "mean_absolute_difference_in_changes_between_members_as_percent_of_their_mean_size": 20.0}, "PBEsol against r²SCAN+rVV10": {"on_each_member's_sign": {"agree": 3, "disagree": 0}, "on_each_pair's_order": {"agree": 1, "disagree": 0, "too_close_to_tell": 2}, "mean_difference": -0.523, "mean_absolute_difference_as_percent_of_the_mean_size": 12.0, "mean_absolute_difference_in_changes_between_members_as_percent_of_their_mean_size": 20.0}, "LDA against r²SCAN+rVV10": {"on_each_member's_sign": {"agree": 3, "disagree": 0}, "on_each_pair's_order": {"agree": 1, "disagree": 0, "too_close_to_tell": 2}, "mean_difference": -0.507, "mean_absolute_difference_as_percent_of_the_mean_size": 11.6, "mean_absolute_difference_in_changes_between_members_as_percent_of_their_mean_size": 20.0}, "HSE06 against r²SCAN+rVV10": {"on_each_member's_sign": {"agree": 3, "disagree": 0}, "on_each_pair's_order": {"agree": 1, "disagree": 0, "too_close_to_tell": 2}, "mean_difference": 1.11, "mean_absolute_difference_as_percent_of_the_mean_size": 25.4, "mean_absolute_difference_in_changes_between_members_as_percent_of_their_mean_size": 40.0}}}, {"quantity": "the barrier to uniform reversal by the tetragonal structure, in meV per formula unit", "methods_and_checks": ["DFT, from structures that the learned potential PET-MAD proposed. Each semilocal functional has its own relaxations, and any other method is a single point on those of r²SCAN+rVV10. A barrier is its top over the starting state, so it leaves out the larger climb from any lower structure on the way. Barriers have no measured values. The nearest checks against measurements follow, for r²SCAN+rVV10. The steepest slope of a uniform reversal's energy against its polarisation, on the route where it's least, against the coercive fields along c of (111) HfO2 films with Ce, Y or Zr: 7.7 times as large on 5 values (mark 50%). This missed our marks. Films switch by nuclei and moving walls."], "members": [{"member": "n = 0 (Zr32O64)", "r²SCAN+rVV10": 42.2, "r²SCAN": 40.8, "PBEsol": 41.5, "LDA": 39.0, "HSE06": 41.1, "RPA@r²SCAN": 45.6}, {"member": "n = 1 (Zr31YO63H)", "r²SCAN+rVV10": 40.0, "r²SCAN": 39.0, "PBEsol": 39.1, "LDA": 36.4, "HSE06": 39.1}, {"member": "n = 2 (Zr30Y2O62H2)", "r²SCAN+rVV10": 41.1, "r²SCAN": 40.2, "PBEsol": 39.9, "LDA": 37.5, "HSE06": 39.9}], "agreement": {"margin": 2.0, "all methods": {"on_each_member's_sign": {"agree": 3, "disagree": 0}, "on_each_pair's_order": {"agree": 0, "disagree": 0, "too_close_to_tell": 3}}, "r²SCAN against r²SCAN+rVV10": {"on_each_member's_sign": {"agree": 3, "disagree": 0}, "on_each_pair's_order": {"agree": 0, "disagree": 0, "too_close_to_tell": 3}, "mean_difference": -1.1, "mean_absolute_difference_as_percent_of_the_mean_size": 2.7, "mean_absolute_difference_in_changes_between_members_as_percent_of_their_mean_size": null}, "PBEsol against r²SCAN+rVV10": {"on_each_member's_sign": {"agree": 3, "disagree": 0}, "on_each_pair's_order": {"agree": 1, "disagree": 0, "too_close_to_tell": 2}, "mean_difference": -0.933, "mean_absolute_difference_as_percent_of_the_mean_size": 2.3, "mean_absolute_difference_in_changes_between_members_as_percent_of_their_mean_size": null}, "LDA against r²SCAN+rVV10": {"on_each_member's_sign": {"agree": 3, "disagree": 0}, "on_each_pair's_order": {"agree": 1, "disagree": 0, "too_close_to_tell": 2}, "mean_difference": -3.47, "mean_absolute_difference_as_percent_of_the_mean_size": 8.4, "mean_absolute_difference_in_changes_between_members_as_percent_of_their_mean_size": null}, "HSE06 against r²SCAN+rVV10": {"on_each_member's_sign": {"agree": 3, "disagree": 0}, "on_each_pair's_order": {"agree": 0, "disagree": 0, "too_close_to_tell": 3}, "mean_difference": -1.07, "mean_absolute_difference_as_percent_of_the_mean_size": 2.6, "mean_absolute_difference_in_changes_between_members_as_percent_of_their_mean_size": null}}}, {"quantity": "the barrier to uniform reversal across the cation planes, in meV per formula unit", "methods_and_checks": ["DFT, from structures that the learned potential PET-MAD proposed. Each semilocal functional has its own relaxations, and any other method is a single point on those of r²SCAN+rVV10. A barrier is its top over the starting state, so it leaves out the larger climb from any lower structure on the way. Barriers have no measured values. The nearest checks against measurements follow, for r²SCAN+rVV10. The steepest slope of a uniform reversal's energy against its polarisation, on the route where it's least, against the coercive fields along c of (111) HfO2 films with Ce, Y or Zr: 7.7 times as large on 5 values (mark 50%). This missed our marks. Films switch by nuclei and moving walls."], "members": [{"member": "n = 0 (Zr32O64)", "r²SCAN+rVV10": 129.1, "r²SCAN": 142.4, "PBEsol": 134.8, "LDA": 130.7, "HSE06": 163.8, "RPA@r²SCAN": 144.0}, {"member": "n = 1 (Zr31YO63H)", "r²SCAN+rVV10": 127.4, "r²SCAN": 140.1, "PBEsol": 132.8, "LDA": 129.4, "HSE06": 160.9}, {"member": "n = 2 (Zr30Y2O62H2)", "r²SCAN+rVV10": 125.4, "r²SCAN": 137.5, "PBEsol": 130.5, "LDA": 127.6, "HSE06": 157.7}], "agreement": {"margin": 2.0, "all methods": {"on_each_member's_sign": {"agree": 3, "disagree": 0}, "on_each_pair's_order": {"agree": 1, "disagree": 0, "too_close_to_tell": 2}}, "r²SCAN against r²SCAN+rVV10": {"on_each_member's_sign": {"agree": 3, "disagree": 0}, "on_each_pair's_order": {"agree": 1, "disagree": 0, "too_close_to_tell": 2}, "mean_difference": 12.7, "mean_absolute_difference_as_percent_of_the_mean_size": 10.0, "mean_absolute_difference_in_changes_between_members_as_percent_of_their_mean_size": 32.4}, "PBEsol against r²SCAN+rVV10": {"on_each_member's_sign": {"agree": 3, "disagree": 0}, "on_each_pair's_order": {"agree": 1, "disagree": 0, "too_close_to_tell": 2}, "mean_difference": 5.4, "mean_absolute_difference_as_percent_of_the_mean_size": 4.2, "mean_absolute_difference_in_changes_between_members_as_percent_of_their_mean_size": 16.2}, "LDA against r²SCAN+rVV10": {"on_each_member's_sign": {"agree": 3, "disagree": 0}, "on_each_pair's_order": {"agree": 1, "disagree": 0, "too_close_to_tell": 2}, "mean_difference": 1.93, "mean_absolute_difference_as_percent_of_the_mean_size": 1.5, "mean_absolute_difference_in_changes_between_members_as_percent_of_their_mean_size": 16.2}, "HSE06 against r²SCAN+rVV10": {"on_each_member's_sign": {"agree": 3, "disagree": 0}, "on_each_pair's_order": {"agree": 1, "disagree": 0, "too_close_to_tell": 2}, "mean_difference": 33.5, "mean_absolute_difference_as_percent_of_the_mean_size": 26.3, "mean_absolute_difference_in_changes_between_members_as_percent_of_their_mean_size": 64.9}}}, {"quantity": "the barrier on the lowest free path found, in meV per formula unit", "methods_and_checks": ["DFT, from structures that the learned potential PET-MAD proposed. Each semilocal functional has its own relaxations, and any other method is a single point on those of r²SCAN+rVV10. A barrier is its top over the starting state, so it leaves out the larger climb from any lower structure on the way. On a free path the rows of atoms needn't reverse in step, so its barrier depends on the cell's size. The main method is r²SCAN+rVV10. The other methods have only the saddle that is highest in the main one. Barriers have no measured values. The nearest checks against measurements follow, for r²SCAN+rVV10. The steepest slope of a uniform reversal's energy against its polarisation, on the route where it's least, against the coercive fields along c of (111) HfO2 films with Ce, Y or Zr: 7.7 times as large on 5 values (mark 50%). This missed our marks. Films switch by nuclei and moving walls."], "members": [{"member": "n = 0 (Zr32O64)", "note": "Its rows are in step at its top.", "r²SCAN+rVV10": 42.2, "r²SCAN": 40.8, "PBEsol": 41.6, "LDA": 38.3, "HSE06": 40.9}, {"member": "n = 1 (Zr31YO63H)", "note": "Its rows are in step at its top.", "r²SCAN+rVV10": 38.4, "r²SCAN": 37.7, "PBEsol": 37.3, "LDA": 33.2, "HSE06": 37.6}, {"member": "n = 2 (Zr30Y2O62H2)", "note": "Its rows are in step at its top.", "r²SCAN+rVV10": 37.9, "r²SCAN": 37.2, "PBEsol": 36.4, "LDA": 33.6, "HSE06": 36.8}], "agreement": {"margin": 2.0, "all methods": {"on_each_member's_sign": {"agree": 3, "disagree": 0}, "on_each_pair's_order": {"agree": 2, "disagree": 0, "too_close_to_tell": 1}}, "r²SCAN against r²SCAN+rVV10": {"on_each_member's_sign": {"agree": 3, "disagree": 0}, "on_each_pair's_order": {"agree": 2, "disagree": 0, "too_close_to_tell": 1}, "mean_difference": -0.933, "mean_absolute_difference_as_percent_of_the_mean_size": 2.4, "mean_absolute_difference_in_changes_between_members_as_percent_of_their_mean_size": 16.3}, "PBEsol against r²SCAN+rVV10": {"on_each_member's_sign": {"agree": 3, "disagree": 0}, "on_each_pair's_order": {"agree": 2, "disagree": 0, "too_close_to_tell": 1}, "mean_difference": -1.07, "mean_absolute_difference_as_percent_of_the_mean_size": 2.7, "mean_absolute_difference_in_changes_between_members_as_percent_of_their_mean_size": 20.9}, "LDA against r²SCAN+rVV10": {"on_each_member's_sign": {"agree": 3, "disagree": 0}, "on_each_pair's_order": {"agree": 2, "disagree": 0, "too_close_to_tell": 1}, "mean_difference": -4.47, "mean_absolute_difference_as_percent_of_the_mean_size": 11.3, "mean_absolute_difference_in_changes_between_members_as_percent_of_their_mean_size": 30.2}, "HSE06 against r²SCAN+rVV10": {"on_each_member's_sign": {"agree": 3, "disagree": 0}, "on_each_pair's_order": {"agree": 2, "disagree": 0, "too_close_to_tell": 1}, "mean_difference": -1.07, "mean_absolute_difference_as_percent_of_the_mean_size": 2.7, "mean_absolute_difference_in_changes_between_members_as_percent_of_their_mean_size": 11.6}}}, {"quantity": "the polarisation that reverses by the tetragonal structure, in μC/cm²", "methods_and_checks": ["DFT, from structures that the learned potential PET-MAD proposed. Each semilocal functional has its own relaxations, and any other method is a single point on those of r²SCAN+rVV10. The nearest checks against measurements follow, for r²SCAN+rVV10. The polarisation by the tetragonal route, against spontaneous ones inferred from Y-doped HfO2 films: 12% off on 3 values (mark 20%). This met our marks. That polarisation, against √3 times the remanent one of (111) HfO2 films with Ce, Y or Zr: 2.1 times as large on 5 values (mark 20%); the changes are 46% off; 2 of 2 go the right way. This missed our marks. A remanent value counts only the part of a film that is polar and switches."], "members": [{"member": "n = 0 (Zr32O64)", "r²SCAN+rVV10": 53.7, "r²SCAN": 51.7, "PBEsol": 54.5, "LDA": 56.4}, {"member": "n = 1 (Zr31YO63H)", "r²SCAN+rVV10": 51.4, "r²SCAN": 49.5, "PBEsol": 52.2, "LDA": 54.1}, {"member": "n = 2 (Zr30Y2O62H2)", "r²SCAN+rVV10": 49.2, "r²SCAN": 47.3, "PBEsol": 49.9, "LDA": 51.7}], "agreement": {"margin": 0.3, "all methods": {"on_each_member's_sign": {"agree": 3, "disagree": 0}, "on_each_pair's_order": {"agree": 3, "disagree": 0}}, "r²SCAN against r²SCAN+rVV10": {"on_each_member's_sign": {"agree": 3, "disagree": 0}, "on_each_pair's_order": {"agree": 3, "disagree": 0}, "mean_difference": -1.93, "mean_absolute_difference_as_percent_of_the_mean_size": 3.8, "mean_absolute_difference_in_changes_between_members_as_percent_of_their_mean_size": 2.2}, "PBEsol against r²SCAN+rVV10": {"on_each_member's_sign": {"agree": 3, "disagree": 0}, "on_each_pair's_order": {"agree": 3, "disagree": 0}, "mean_difference": 0.767, "mean_absolute_difference_as_percent_of_the_mean_size": 1.5, "mean_absolute_difference_in_changes_between_members_as_percent_of_their_mean_size": 2.2}, "LDA against r²SCAN+rVV10": {"on_each_member's_sign": {"agree": 3, "disagree": 0}, "on_each_pair's_order": {"agree": 3, "disagree": 0}, "mean_difference": 2.63, "mean_absolute_difference_as_percent_of_the_mean_size": 5.1, "mean_absolute_difference_in_changes_between_members_as_percent_of_their_mean_size": 4.4}}}, {"quantity": "the polarisation that reverses across the cation planes, in μC/cm²", "methods_and_checks": ["DFT, from structures that the learned potential PET-MAD proposed. Each semilocal functional has its own relaxations, and any other method is a single point on those of r²SCAN+rVV10. The nearest checks against measurements follow, for r²SCAN+rVV10. The polarisation by the tetragonal route, against spontaneous ones inferred from Y-doped HfO2 films: 12% off on 3 values (mark 20%). This met our marks. That polarisation, against √3 times the remanent one of (111) HfO2 films with Ce, Y or Zr: 2.1 times as large on 5 values (mark 20%); the changes are 46% off; 2 of 2 go the right way. This missed our marks. A remanent value counts only the part of a film that is polar and switches."], "members": [{"member": "n = 0 (Zr32O64)", "r²SCAN+rVV10": 66.5, "r²SCAN": 67.8, "PBEsol": 66.2, "LDA": 66.1}, {"member": "n = 1 (Zr31YO63H)", "r²SCAN+rVV10": 66.1, "r²SCAN": 67.4, "PBEsol": 65.9, "LDA": 65.8}, {"member": "n = 2 (Zr30Y2O62H2)", "r²SCAN+rVV10": 65.6, "r²SCAN": 66.9, "PBEsol": 65.5, "LDA": 65.5}], "agreement": {"margin": 0.3, "all methods": {"on_each_member's_sign": {"agree": 3, "disagree": 0}, "on_each_pair's_order": {"agree": 1, "disagree": 0, "too_close_to_tell": 2}}, "r²SCAN against r²SCAN+rVV10": {"on_each_member's_sign": {"agree": 3, "disagree": 0}, "on_each_pair's_order": {"agree": 3, "disagree": 0}, "mean_difference": 1.3, "mean_absolute_difference_as_percent_of_the_mean_size": 2.0, "mean_absolute_difference_in_changes_between_members_as_percent_of_their_mean_size": 0.0}, "PBEsol against r²SCAN+rVV10": {"on_each_member's_sign": {"agree": 3, "disagree": 0}, "on_each_pair's_order": {"agree": 2, "disagree": 0, "too_close_to_tell": 1}, "mean_difference": -0.2, "mean_absolute_difference_as_percent_of_the_mean_size": 0.3, "mean_absolute_difference_in_changes_between_members_as_percent_of_their_mean_size": 22.2}, "LDA against r²SCAN+rVV10": {"on_each_member's_sign": {"agree": 3, "disagree": 0}, "on_each_pair's_order": {"agree": 1, "disagree": 0, "too_close_to_tell": 2}, "mean_difference": -0.267, "mean_absolute_difference_as_percent_of_the_mean_size": 0.4, "mean_absolute_difference_in_changes_between_members_as_percent_of_their_mean_size": 33.3}}}]}